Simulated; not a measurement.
{"title": "A matched pair for the selective deposition of Mo: Mo(NtBu)₂(NMe₂)₂, with no inhibitor, on oxidised Cu and on SiO₂", "precursor": "Mo(NtBu)₂(NMe₂)₂ [bis(tert-butylimido)bis(dimethylamido)molybdenum]", "co-reactant": "H₂ [hydrogen]", "series": ["Selective deposition: Mo(NtBu)₂(NMe₂)₂ [bis(tert-butylimido)bis(dimethylamido)molybdenum], with no inhibitor, on two surfaces. The first is each member in turn, and the second is amorphous SiO₂ with 4.1 OH per nm²", "Selective deposition: each precursor, with no inhibitor, on two surfaces. The first is Cu₂O(100) with 5.6 bridging OH per nm² (a model of copper's native oxide), and the second is amorphous SiO₂ with 4.1 OH per nm²"], "method": "Plane-wave PAW DFT, on periodic slabs. Learned potentials quenched any glass and proposed the poses and paths, and r²SCAN+rVV10 refined the lowest, so it gives the structures, bond lengths and charges. The other functionals' energies are single points on those structures, with hybrids only where the slab has a gap. A lower pose or path may exist, and only a few sorts of first reaction were searched.", "known_errors": "Such calculations failed our test of whether they predict a measured selectivity. A kinetic rule, which we fixed beforehand, turned their energies into a call of growth on one surface, on the other, or with no selectivity. It was right for 22 of 50 published cases (44%), where always saying “no selectivity” is right for 25. Of the 25 selective cases it got 6 and had 3 backwards, and it called 9 of the other 25 selective. Where all the functionals agreed it was right for 19 of 38. On 24 further cases it got 11, as does that same guess. This tests the slabs, the energies and that rule together, and says nothing of any one energy's accuracy. The simpler comparisons of rates that are given here weren't tested themselves, and neither they nor the methods' agreement should be read as a forecast of whether or where a film grows. Each surface is one small, ideal patch, which is taken to stay as it is. A rate is that of the most reactive site that was found, however scarce, so a face with few such sites can seem as reactive as one with many. Steps, grain boundaries, dirt, later reactions, the precursor's decomposition in the gas and the growth of nuclei are left out, so a ratio of first steps' rates isn't a film's selectivity. This method's transition states missed our check against measurements: r²SCAN+rVV10 put 18 of 19, mostly of small molecules on silicon and metals, lower against the gas than experiments do, and was off by 0.38 eV on average (76% of their mean size, or 3.7 decades in a rate at 250 °C), and rev-vdW-DF2 by 0.30 eV (59%). A second check judged r²SCAN+rVV10's mean errors by pass marks that we fixed beforehand. Its measurements are mostly of small molecules, and its desorptions mostly of weakly bound ones, near 200 K. The 55 free-energy barriers to desorption from metals were 22% off, mostly too high, which passes, but is no better than guessing one value for all (rev-vdW-DF2 was 30% off, mostly too low, and misses). Without Au and Ag r²SCAN+rVV10's error is 32%, which would miss. The 31 on bare oxides and graphite were 18% off, which passes (rev-vdW-DF2 was 29% off, and misses). The 20 prefactors of desorption were 1.5 decades off, mostly too high, which only just passes, but is no better than guessing one value for all. The 16 free-energy barriers to a first reaction on metals were 26% off, mostly too low, which misses (rev-vdW-DF2 was 26% off, mostly too low, and misses). The 14 free-energy barriers to a layer's decomposition on metals were 51% off, mostly too high, which misses, and is no better than guessing one value for all (rev-vdW-DF2 was 50% off, and misses). The worst was four times too high, in a perfect layer that left its fragments no free site, and 3 more layers gave no value. The 10 chances that a precursor reacts at a collision were 4.2 decades off, too high in 8, which misses, and is no better than guessing one value for all (rev-vdW-DF2 was 4.0 decades off, too high in 8, and misses). About half of those references are our estimates from the dose that saturates a face, whereas the calculation is for its best site. The 12 chances that H₂ or CH₄ reacts at a collision with a metal were 1.6 decades off, too high in 12, which passes (rev-vdW-DF2 was 1.0 decades off, too high in 10, and passes). The 43 full layers' densities were 27% off, which misses. On metals the outcome was right for 42 of 43 molecules that react on heating, and 18 of 27 that leave whole, which misses. Another 5 of its slowest cases hadn't ended. No rate was checked for a precursor of Mo, Ru or Hf, on a native oxide, or for any precursor on a layer. The SiO₂ slab isn't in its lowest form. The values here count from the slab as it was prepared, unless they say otherwise.", "definitions": "Energies are electronic ones, in eV, with no zero-point term. A binding energy, a top and a reaction energy count from the surface and the molecule apart, and are negative where they lie lower. A reaction's top is its highest saddle, or what stands in for one, and its products may lie higher still. Its barrier is that top above the whole molecule's bound state, as it's given. No barrier was searched between that state and the gas or a path's start, so the desorption barrier is taken as the binding's size. A reaction's values are those of the site where its path was followed, and its product may lie lower at another. A table of the fastest reaction's rates takes each method's own fastest at each temperature. A star marks what is bound to the surface, and ·H a molecule or ligand that has taken up a hydrogen.", "rates": {"about": "Rates are by transition-state theory, from each named method's energies on r²SCAN+rVV10's structures, with a value for each temperature. The spread is the range of the methods' logarithms. rev-vdW-DF2 and optB88-vdW are close kin, so their agreement shows little. Gases are ideal, with their translation, rigid rotation, symmetry number and spin. Calculated vibrations are r²SCAN+rVV10's harmonic ones, of the whole molecule and of the surface's light atoms that it engages. A small imaginary one counts as real, and any under 50 cm⁻¹ is raised to that. Estimated vibrations come from a rule of ours, which turns a gas's rigid motions into soft vibrations and is fitted to calculated ones, so their prefactors are only typical ones. On 919 calculated states, most of them outside that fit, it misses the free energy's thermal part by 12% on average (about 13-fold in a rate at 280 °C), and by far more with bulky ligands, so it's shifted to match a like calculated state where there is one. Where H₂ meets a precursor's fragment, the estimate for a top or an added product is instead the median of the like calculated ones, which misses those by 7% on average. Every site is taken to cover 0.2 nm², to match the calculated one, to ignore its neighbours and to trap each molecule that strikes it while it's empty. Desorption follows from that by detailed balance. “At once” marks a constant over kT/h, about 10¹³ s⁻¹, where this theory fails and no spread is given. A reaction's rate is how fast an unreacted site is converted for good, if that were its only reaction. A product can fall back until its by-product leaves, or until a further step uses it up, which is assumed to take a second. Only the time that a site spends unreacted is counted, so a rate can exceed that step's. A reaction with no barrier, whose product lies below the bound molecule, is taken straight from the gas, with no wait as that molecule, so its rate is an upper limit. The rate includes the wait for a molecule, so it can't exceed the collisions, and methods that all reach that limit may still differ on the barrier. Tunnelling, other conformers and a weakly bound molecule's free gliding are left out, so the spread isn't the whole error. These are single steps on an ideal face, and not rates of growth.", "celsius": [150, 250, 350], "pressures_Pa": {"precursor": 10, "co-reactant": 100}}, "surfaces": {"oxidised Cu": {"is": "Cu₂O(100) with 5.6 bridging OH per nm² (a model of copper's native oxide)", "note": "A real native oxide is disordered, can have Cu(II) at its top, and has the metal beneath it. This slab has none of those, and no Cu that lacks a bond.", "slab's_band_edges_from_the_vacuum_eV": {"r²SCAN+rVV10": {"highest_filled": -4.16, "lowest_empty": -3.0}, "HSE06-D3(BJ)": {"highest_filled": -4.9, "lowest_empty": -2.51}}}, "SiO₂": {"is": "amorphous SiO₂ with 4.1 OH per nm²", "note": "This is one patch of 1.5 nm² of one glass, whose sites differ from each other and from other patches'. It has strained small rings, and hollows about 5 Å deep.", "slab's_band_edges_from_the_vacuum_eV": {"r²SCAN+rVV10": {"highest_filled": -8.15, "lowest_empty": -1.93}, "HSE06-D3(BJ)": {"highest_filled": -9.09, "lowest_empty": -1.75}}}}, "precursor_on_the_clean_surfaces": {"oxidised Cu": {"cell": "1.43 nm², 120 atoms before the gas, 1×1 k-points and 540 eV", "whole_molecule": {"held_by": "3 hydrogen bonds between its N and the face's H", "shortest_distances_Å": {"its N to the face's H": 1.93}, "bader_charge_of_the_bound_molecule_e": 0.04, "binding_energy_eV": {"r²SCAN+rVV10": -1.35, "rev-vdW-DF2": -1.03, "optB88-vdW": -1.39, "HSE06-D3(BJ)": -1.46, "spread": "0.43 eV (32%)"}, "vibrations": "calculated", "desorption": {"log10_prefactor_per_second_at_250_C": 20.9, "log10_rate_constant_per_second": {"r²SCAN+rVV10": [5.9, 8.8, 10.7], "rev-vdW-DF2": [9.8, 11.9, "at once"], "optB88-vdW": [5.4, 8.4, 10.4], "HSE06-D3(BJ)": [4.6, 7.8, 9.9], "spread": [5.2, 4.1, null]}}}, "fastest_reaction_by_r²SCAN+rVV10_at_250_C": {"equation": "O–H* + Mo(NtBu)₂(NMe₂)₂ → O–Mo(NtBu)₂(NMe₂)* + HNMe₂", "sort": "exchange of its NMe₂ with the face's O–H", "lengths_at_its_top_Å": {"O–H, parting": 1.09, "H–N, forming": 1.45, "Mo–O, forming": 2.41}, "barrier_eV": {"r²SCAN+rVV10": 0.34, "rev-vdW-DF2": 0.4, "optB88-vdW": 0.42, "HSE06-D3(BJ)": 0.4, "spread": "0.08 eV (24%)"}, "top_eV": {"r²SCAN+rVV10": -1.01, "rev-vdW-DF2": -0.62, "optB88-vdW": -0.97, "HSE06-D3(BJ)": -1.06, "spread": "0.44 eV (44%)"}, "reaction_energy_with_the_by_product_in_the_gas_eV": {"r²SCAN+rVV10": -1.51, "rev-vdW-DF2": -1.22, "optB88-vdW": -1.52, "HSE06-D3(BJ)": -1.76, "spread": "0.54 eV (36%)"}, "desorption_barrier_of_the_by_product_eV": {"r²SCAN+rVV10": 0.56, "rev-vdW-DF2": 0.38, "optB88-vdW": 0.47, "HSE06-D3(BJ)": 0.29, "spread": "0.27 eV (48%)"}, "vibrations": "calculated", "log10_prefactor_per_second_at_250_C": 10.8}, "log10_rate_of_the_fastest_reaction_per_site_per_second": {"r²SCAN+rVV10": [4.1, 3.5, 2.0], "rev-vdW-DF2": [1.3, -0.1, -1.1], "optB88-vdW": [4.1, 3.2, 1.7], "HSE06-D3(BJ)": [4.1, 3.8, 2.4], "spread": [2.8, 3.9, 3.5]}, "other_reactions": [{"equation": "O–H* + Mo(NtBu)₂(NMe₂)₂ → O–Mo(NtBu)(NHtBu)(NMe₂)₂*", "doubts": ["Some of these results are doubtful; see the notes after them."], "r²SCAN+rVV10": {"top_eV": -0.62, "reaction_energy_eV": -1.68}, "notes_on_the_results": {"doubts": ["At 250 °C its product mostly falls back.", "Its saddle is DFT's version of a proposed path's top, and wasn't joined to the reactants and the product, so a higher one may lie on the way."]}}, {"equation": "Mo(NtBu)₂(NMe₂)₂ → Mo(NtBu)₂(NMe₂)* + NMe₂*, with further changes of bonds", "doubts": ["Some of these results are doubtful; see the notes after them."], "r²SCAN+rVV10": {"top_eV": -0.36, "reaction_energy_eV": -1.84}, "notes_on_the_results": {"doubts": ["Bonds other than its own changed too, and the energies include that.", "A path with a saddle 0.10 eV lower was passed over, for its poorer product or its other stages.", "Its reaction energy is that of a lower form of the product, to which no way was calculated."]}}]}, "SiO₂": {"cell": "1.45 nm², 101 atoms before the gas, 1×1 k-points and 540 eV", "whole_molecule": {"held_by": "2 hydrogen bonds between its N and the face's H", "shortest_distances_Å": {"its N to the face's H": 1.77}, "bader_charge_of_the_bound_molecule_e": 0.15, "binding_energy_eV": {"r²SCAN+rVV10": -1.36, "rev-vdW-DF2": -1.24, "optB88-vdW": -1.6, "HSE06-D3(BJ)": -1.43, "ωB97M-V": -1.3, "spread": "0.36 eV (26%)"}, "vibrations": "calculated", "desorption": {"log10_prefactor_per_second_at_250_C": 21.2, "log10_rate_constant_per_second": {"r²SCAN+rVV10": [6.0, 8.9, 10.9], "rev-vdW-DF2": [7.5, 10.1, 11.9], "optB88-vdW": [3.1, 6.6, 8.9], "HSE06-D3(BJ)": [5.2, 8.3, 10.3], "ωB97M-V": [6.7, 9.5, 11.4], "spread": [4.4, 3.5, 3.0]}}}, "fastest_reaction_by_r²SCAN+rVV10_at_250_C": {"equation": "O–H* + Mo(NtBu)₂(NMe₂)₂ → O–Mo(NtBu)₂(NMe₂)* + HNMe₂", "doubts": ["Some of these results are doubtful; see the notes after them."], "sort": "exchange of its NMe₂ with the face's O–H", "reaction_energy_with_the_by_product_in_the_gas_eV": {"r²SCAN+rVV10": -1.48, "rev-vdW-DF2": -1.34, "optB88-vdW": -1.65, "HSE06-D3(BJ)": -1.62, "ωB97M-V": -1.53, "spread": "0.31 eV (21%)"}, "desorption_barrier_of_the_by_product_eV": {"r²SCAN+rVV10": 0.76, "rev-vdW-DF2": 0.64, "optB88-vdW": 0.73, "HSE06-D3(BJ)": 0.6, "ωB97M-V": 0.75, "spread": "0.16 eV (21%)"}, "vibrations": "calculated", "notes_on_the_results": {"doubts": ["No barrier was found on the path to its product, so its rate is an upper limit."]}}, "log10_rate_of_the_fastest_reaction_per_site_per_second": {"r²SCAN+rVV10": [4.2, 4.1, 4.1], "rev-vdW-DF2": [4.2, 4.1, 4.1], "optB88-vdW": [4.2, 4.1, 4.1], "HSE06-D3(BJ)": [4.2, 4.1, 4.1], "ωB97M-V": [4.2, 4.1, 4.1], "spread": [0.0, 0.0, 0.0]}, "other_reactions": [{"equation": "O–H* + Mo(NtBu)₂(NMe₂)₂ → O–Mo(NtBu)(NHtBu)(NMe₂)₂*", "doubts": ["Some of these results are doubtful; see the notes after them."], "r²SCAN+rVV10": {"top_eV": -1.3, "reaction_energy_eV": -1.75}, "notes_on_the_results": {"doubts": ["At 250 °C its product mostly falls back.", "Another proposed path, which might be lower, came to nothing in DFT."]}}]}}, "co_reactant_on_the_clean_surface": {"oxidised Cu": {"cell": "1.43 nm², 120 atoms before the gas, 1×1 k-points and 540 eV", "whole_molecule": {"held_by": "no bond or hydrogen bond, going by distances", "shortest_distances_Å": {"its H to the face's Cu": 3.04}, "bader_charge_of_the_bound_molecule_e": -0.01, "binding_energy_eV": {"r²SCAN+rVV10": -0.09, "rev-vdW-DF2": -0.07, "optB88-vdW": -0.09, "HSE06-D3(BJ)": -0.1, "spread": "0.03 eV"}, "vibrations": "calculated", "desorption": {"log10_prefactor_per_second_at_250_C": 12.2, "log10_rate_constant_per_second": {"r²SCAN+rVV10": [12.2, 12.3, 12.2], "rev-vdW-DF2": [12.5, 12.4, 12.4], "optB88-vdW": [12.2, 12.2, 12.2], "HSE06-D3(BJ)": [12.1, 12.1, 12.1], "spread": [0.4, 0.3, 0.3]}}}, "fastest_reaction_by_r²SCAN+rVV10_at_250_C": {"equation": "OH* + H₂ → H* + H₂O", "sort": "condensation of its H–H with the face's O–H group", "lengths_at_its_top_Å": {"H–H, parting": 0.88, "H–O, forming": 1.52, "Cu–H, forming": 1.6}, "barrier_eV": {"r²SCAN+rVV10": 1.02, "rev-vdW-DF2": 1.06, "optB88-vdW": 1.12, "HSE06-D3(BJ)": 1.07, "spread": "0.10 eV (10%)"}, "reaction_energy_with_the_by_product_in_the_gas_eV": {"r²SCAN+rVV10": 0.1, "rev-vdW-DF2": 0.08, "optB88-vdW": 0.18, "HSE06-D3(BJ)": 0.02, "spread": "0.16 eV (160%)"}, "desorption_barrier_of_the_by_product_eV": "The products lie under 0.1 eV higher apart than where the path ended, which may be a strained state.", "vibrations": "calculated", "log10_prefactor_per_second_at_250_C": 10.5}, "log10_rate_of_the_fastest_reaction_per_site_per_second": {"r²SCAN+rVV10": [-7.4, -5.2, -3.7], "rev-vdW-DF2": [-8.1, -5.8, -4.2], "optB88-vdW": [-8.5, -6.1, -4.4], "HSE06-D3(BJ)": [-7.8, -5.5, -4.0], "spread": [1.1, 0.9, 0.7]}, "other_reactions": [{"equation": "H₂ → H* + H*", "doubts": ["Some of these results are doubtful; see the notes after them."], "notes_on_the_results": {"doubts": ["At 250 °C its product mostly falls back.", "A stretch of its way has no located saddle, and a higher one may lie there.", "A path with a saddle 0.29 eV lower was passed over, for its poorer product or its other stages."]}}]}}, "co_reactant_on_what_the_precursor_leaves_at_250_C": {"oxidised Cu": {"the_fragment": "It's the product of O–H* + Mo(NtBu)₂(NMe₂)₂ → O–Mo(NtBu)₂(NMe₂)* + HNMe₂. The fragment is taken as given. By r²SCAN+rVV10 at 250 °C and 10 Pa it forms at 10^3.5 s⁻¹ for each site. An atom that is called the face's may be the fragment's.", "cell": "1.43 nm², 157 atoms before the gas, 1×1 k-points and 540 eV", "doubts": ["Some of these results are doubtful; see the notes after them."], "whole_molecule": {"held_by": "no bond or hydrogen bond, going by distances", "shortest_distances_Å": {"its H to the face's Cu": 2.91}, "bader_charge_of_the_bound_molecule_e": -0.01, "binding_energy_eV": {"r²SCAN+rVV10": -0.1, "rev-vdW-DF2": -0.09, "optB88-vdW": -0.12, "HSE06-D3(BJ)": -0.12, "spread": "0.03 eV (30%)"}, "vibrations": "calculated", "desorption": {"log10_rate_constant_per_second": {"r²SCAN+rVV10": ["at once", "at once", 13.1], "rev-vdW-DF2": ["at once", "at once", "at once"], "optB88-vdW": [12.8, 12.9, 12.9], "HSE06-D3(BJ)": [12.8, 12.9, 12.9]}}}, "fastest_reaction_by_r²SCAN+rVV10_at_250_C": {"equation": "Mo(NtBu)₂(NMe₂)* + H₂ → MoH(NtBu)₂* + HNMe₂", "doubts": ["Its top is the highest structure on the lowest way through all that DFT's search calculated, and may be no true saddle.", "Some of these results are doubtful; see the notes after them."], "sort": "transfer of its hydrogen to the fragment's NMe₂", "lengths_at_its_top_Å": {"H–H, parting": 1.03, "H–N, forming": 1.3, "Mo–H, forming": 3.39}, "barrier_eV": {"r²SCAN+rVV10": 0.81, "rev-vdW-DF2": 0.91, "optB88-vdW": 0.98, "HSE06-D3(BJ)": 0.98, "spread": "0.17 eV (21%)"}, "top_eV": {"r²SCAN+rVV10": 0.71, "rev-vdW-DF2": 0.83, "optB88-vdW": 0.86, "HSE06-D3(BJ)": 0.86, "spread": "0.15 eV (21%)"}, "reaction_energy_with_the_by_product_in_the_gas_eV": {"r²SCAN+rVV10": 0.86, "rev-vdW-DF2": 0.88, "optB88-vdW": 1.0, "HSE06-D3(BJ)": 0.76, "spread": "0.24 eV (28%)"}, "the_same_with_the_product_settled_to_a_lower_form_which_the_rates_do_not_use_eV": {"r²SCAN+rVV10": 0.65, "rev-vdW-DF2": 0.67, "optB88-vdW": 0.82, "HSE06-D3(BJ)": 0.6, "spread": "0.22 eV (34%)"}, "desorption_barrier_of_the_by_product_eV": {"r²SCAN+rVV10": 1.01, "rev-vdW-DF2": 0.82, "optB88-vdW": 0.97, "HSE06-D3(BJ)": 0.9, "spread": "0.19 eV (19%)"}, "vibrations": "calculated", "log10_prefactor_per_second_at_250_C": 10.5, "notes_on_the_results": {"doubts": ["An approximate top stands in for its transition state, so its rate is rough."]}}, "log10_rate_of_the_fastest_reaction_per_site_per_second": {"rev-vdW-DF2": [-6.7, -4.8, -3.5], "optB88-vdW": [-7.1, -5.1, -3.7], "HSE06-D3(BJ)": [-7.1, -5.1, -3.8]}, "other_reactions": [{"equation": "Mo(NtBu)₂(NMe₂)* + H₂ → MoH(NtBu)(NHtBu)(NMe₂)*", "doubts": ["Some of these results are doubtful; see the notes after them."], "r²SCAN+rVV10": {"top_eV": 0.65, "reaction_energy_eV": 0.17}, "notes_on_the_results": {"doubts": ["At 250 °C its product mostly falls back.", "Its saddle is that of one stage of the reaction, and wasn't joined to the reactants and the product, so a higher one may lie on the way."]}}], "notes_on_the_results": {"doubts": ["D3's coefficients for Mo switch near these structures, by a step of about 0.13 eV for each such atom, so HSE06-D3(BJ)'s values are less sure."]}}, "SiO₂": {"the_fragment": "It's the product of O–H* + Mo(NtBu)₂(NMe₂)₂ → O–Mo(NtBu)₂(NMe₂)* + HNMe₂. The fragment is taken as given. By r²SCAN+rVV10 at 250 °C and 10 Pa it forms at 10^4.1 s⁻¹ for each site. An atom that is called the face's may be the fragment's.", "cell": "1.45 nm², 138 atoms before the gas, 1×1 k-points and 540 eV", "whole_molecule": {"held_by": "no bond or hydrogen bond, going by distances", "shortest_distances_Å": {"its H to the face's Si": 3.31}, "bader_charge_of_the_bound_molecule_e": 0.0, "binding_energy_eV": {"r²SCAN+rVV10": -0.06, "rev-vdW-DF2": -0.07, "optB88-vdW": -0.1, "HSE06-D3(BJ)": -0.09, "ωB97M-V": -0.08, "spread": "0.04 eV"}, "vibrations": "calculated", "desorption": {"log10_prefactor_per_second_at_250_C": 12.5, "log10_rate_constant_per_second": {"r²SCAN+rVV10": [12.9, 12.8, 12.8], "rev-vdW-DF2": [12.8, 12.7, 12.7], "optB88-vdW": [12.4, 12.4, 12.4], "HSE06-D3(BJ)": [12.5, 12.5, 12.5], "ωB97M-V": [12.6, 12.6, 12.6], "spread": [0.5, 0.4, 0.4]}}}, "fastest_reaction_by_r²SCAN+rVV10_at_250_C": {"equation": "Mo(NtBu)₂(NMe₂)* + H₂ → MoH(NtBu)₂* + HNMe₂", "sort": "transfer of its hydrogen to the fragment's NMe₂", "lengths_at_its_top_Å": {"H–H, parting": 0.97, "H–N, forming": 1.46, "Mo–H, forming": 1.89}, "barrier_eV": {"r²SCAN+rVV10": 1.22, "rev-vdW-DF2": 1.27, "optB88-vdW": 1.3, "HSE06-D3(BJ)": 1.25, "ωB97M-V": 1.34, "spread": "0.12 eV (10%)"}, "top_eV": {"r²SCAN+rVV10": 1.17, "rev-vdW-DF2": 1.2, "optB88-vdW": 1.2, "HSE06-D3(BJ)": 1.16, "ωB97M-V": 1.26, "spread": "0.10 eV (9%)"}, "reaction_energy_with_the_by_product_in_the_gas_eV": {"r²SCAN+rVV10": 0.88, "rev-vdW-DF2": 0.88, "optB88-vdW": 0.93, "HSE06-D3(BJ)": 0.7, "ωB97M-V": 0.62, "spread": "0.31 eV (35%)"}, "desorption_barrier_of_the_by_product_eV": {"r²SCAN+rVV10": 1.06, "rev-vdW-DF2": 0.93, "optB88-vdW": 1.07, "HSE06-D3(BJ)": 0.96, "ωB97M-V": 1.06, "spread": "0.14 eV (13%)"}, "vibrations": "calculated", "log10_prefactor_per_second_at_250_C": 10.2}, "log10_rate_of_the_fastest_reaction_per_site_per_second": {"r²SCAN+rVV10": [-10.7, -8.0, -6.1], "rev-vdW-DF2": [-11.1, -8.3, -6.4], "optB88-vdW": [-11.1, -8.3, -6.4], "HSE06-D3(BJ)": [-10.7, -7.9, -6.0], "ωB97M-V": [-11.9, -8.9, -6.9], "spread": [1.2, 1.0, 0.9]}, "other_reactions": [{"equation": "Mo(NtBu)₂(NMe₂)* + H₂ → MoH(NtBu)(NHtBu)(NMe₂)*", "doubts": ["Some of these results are doubtful; see the notes after them."], "r²SCAN+rVV10": {"top_eV": 1.37, "reaction_energy_eV": 0.03}, "notes_on_the_results": {"doubts": ["At 250 °C its product mostly falls back.", "Its reaction energy is that of a lower form of the product, to which no way was calculated."]}}]}}, "comparison": {"about": "These are calculated steps on ideal slabs, and no forecast of whether or where a film grows, even where the methods agree. A rule that we built on such steps called 22 of 50 published cases of selective deposition rightly (44%), where always saying “no selectivity” gets 25. What follows comes from the same states as the rates above. The precursor's uptake is how often an empty site gains it for at least a second. Where the bound molecule stays that long, every collision is assumed to count, less any that a calculated saddle before that state turns back. Otherwise it's the collisions times the chance of its likeliest reaction that leaves its central atom there. It has a range where a product can fall back or carry that atom off, or where the whole molecule, if it ignored its neighbours, would fill most sites but leaves within a second, as the further step that uses that state up takes a second or no time. Where r²SCAN+rVV10 has a by-product leave within that second, its calculated exit is the further step, and gives no range.", "log10_of_the_precursor's_uptake_on_oxidised Cu_over_that_on_SiO₂": {"r²SCAN+rVV10": [0.0, -0.6, -2.0], "rev-vdW-DF2": [-2.8, -4.2, -5.1], "optB88-vdW": [0.0, -0.9, -2.3], "HSE06-D3(BJ)": [0.0, -0.3, -1.6], "spread": [2.8, 3.9, 3.5]}, "at_250_C": "By r²SCAN+rVV10, on oxidised Cu the precursor is taken up by reacting (O–H* + Mo(NtBu)₂(NMe₂)₂ → O–Mo(NtBu)₂(NMe₂)* + HNMe₂), at about 10^3 s⁻¹. On SiO₂ the precursor is taken up by reacting (O–H* + Mo(NtBu)₂(NMe₂)₂ → O–Mo(NtBu)₂(NMe₂)* + HNMe₂), at about 10^4 s⁻¹. On SiO₂ DFT didn't search for a barrier on the way to that path's start, so the rate may be too high. Its calculated uptake is within tenfold on the two by r²SCAN+rVV10, optB88-vdW and HSE06-D3(BJ), but at least tenfold faster on SiO₂ by rev-vdW-DF2. It's over 1 s⁻¹ on both by r²SCAN+rVV10, optB88-vdW and HSE06-D3(BJ)."}, "run_times": {"about": "Measured hours of all the calculations that this pair draws on, most of which other records share. A card is a GPU.", "programs": ["dft", "dft", "PET-MAD-S 1.6.0", "simple-dftd3 1.7"], "r²SCAN+rVV10": {"core_hours": 959.43}, "rev-vdW-DF2": {"core_hours": 28.56}, "optB88-vdW": {"core_hours": 28.43}, "HSE06-D3(BJ)": {"core_hours": 212.77, "card_hours": 0.15}, "ωB97M-V": {"core_hours": 14.73, "card_hours": 0.17}, "searches, and other runs": {"core_hours": 420.87, "card_hours": 0.24}}}